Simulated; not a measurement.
{"material": "amorphous Zr₂Al₂O₇", "defect": "P in place of O", "method": "These results are calculated by density functional theory, in the hybrid HSE06 unless a key names another functional. The film is modelled by 6 periodic cells, with no surface, which were chosen from 8 for a low energy and a wide gap. First the learned potential PET-MAD-S 1.6 quenched them from the melt at about 60 K/ps, with springs to keep hot anions from pairing. r²SCAN then aged each by keeping whichever of over 100 local disturbances lowered it, and r²SCAN+rVV10 relaxed it to zero stress. Plain r²SCAN then relaxed its atoms once more. Each site is a random O atom of a cell. The film only relaxes about the defect, and isn't melted or annealed with it, so an impurity that was there during growth may be bonded otherwise. Our plane-wave PAW DFT code relaxed each charge at fixed volume and spin, first in r²SCAN (500 eV) from distorted starts and from the neighbouring charges' structures, and then in HSE06 (450 eV) from the best of those, at Γ. Spin–orbit coupling and zero-point motion are left out. Charged cells have Kumagai and Oba's correction, and vertical levels that of Gake et al., both in our own code, with the film's dielectric constants from perturbation theory in r²SCAN, at Γ in one to three of its cells.", "known_error": "In our tests, mostly on vacancies, H and main-group guests in oxides and nitrides, a site's thermodynamic level in HSE06 moved by 0.05 eV in VASP at the same structures (root mean square), by 0.2 in a cell four times as large, and by 0.2 with 60% more starts, which moved a mean of six sites by 0.1. Most hardly moved, and a few by 1 eV or more. Those starts moved HSE06's vertical levels by 0.4 eV, and formation energies in both HSE06 and r²SCAN by 0.2, apart from two sites in Si₃N₄. Where we compared them, HSE06's gaps of such cells lay from about 1.5 eV under measured ones (SiO₂ and AlN) to about 1 over (Nb₂O₅), so whether a level near an edge is in a real film's gap isn't settled.", "check_against_measurements": "In HSE06, eleven vertical levels in amorphous oxides were 0.9 eV from measured absorption, photoemission and detrapping energies (root mean square), which misses our bar of 0.6, though an absorption also has the attraction that these leave out. The error in a change was 1.2 eV, against 2.1 for predicting none. HSE06's thermodynamic levels in two silicate glasses failed against redox potentials in melts: under 80% of pairs were in order, and changes were worse than predicting none. A melt compensates each charge and these cells don't, and the errors follow the defect's charge, by about 1 eV for each unit.", "definitions": "A level is the Fermi level at which two relaxed charges are equal in energy, whatever barrier lies between them. A vertical level keeps the atoms of its first charge, and has no attraction between electron and hole. Each method's edges are its own highest filled and lowest empty levels of the same cell with nothing added. They can be tail states, and they and the film's own traps can lie on the miscoordinated atoms that a fast quench leaves. U is the level at which a charge gains an electron less that at which it loses one. It is given only at sites where every carrier is on or beside the defect, so its mean needn't be the difference of the mean levels. A carrier counts as spread if under about half of it lies in a sphere of 15 atoms' volume. So small a cell can't hold a shallow, hydrogen-like state. A state with no unpaired electron is spin-restricted. Each method has its own state of each charge, which is the lowest that it found, except that one with a spread carrier has to be 0.7 eV lower to count, and one with a carrier trapped elsewhere 0.5 eV. Charges that weren't tried can be lower, as the film itself can trap further carriers. A bond is any contact within 0.45 Å of the covalent radii's sum that no third atom bridges at over 80°. Formation energies have the Fermi level at the method's own valence edge, and exchange atoms with black P and O₂ molecules. They leave out what the glass itself gained, where undoing the defect shows a gain. An atom's spin or share is that in its Voronoi cell.", "charges_tried": ["+1", "0", "−1"], "site": "5 of 6", "place_angstrom": [10.67, 5.2, 3.64], "bonds_of_the_O_that_was_there_in_r2scan": "Al at 1.79, Al at 2.04, Zr at 2.19, Zr at 2.23 Å", "the_host_cells_atoms_by_number_of_bonds_in_r2scan": {"Al": {"4": 6, "5": 8, "6": 6}, "O": {"2": 1, "3": 45, "4": 22, "5": 2}, "Zr": {"5": 1, "6": 5, "7": 12, "8": 2}}, "structure_before_relaxing_made_from_the_r2scan_host": {"lattice_angstrom": [[10.869, -0.009, 0.049], [-0.009, 10.993, -0.006], [0.049, -0.006, 10.431]], "positions_angstrom": {"Al1": [4.54, 2.2, 2.85], "Al2": [7.23, 6.58, 1.4], "Al3": [8.77, 4.85, 7.53], "Al4": [7.01, 7.08, 8.87], "Al5": [2.07, 6.8, 0.19], "Al6": [7.71, 7.57, 6.02], "Al7": [2.4, 2.73, 5.15], "Al8": [10.61, 6.17, 1.85], "Al9": [3.78, 3.19, 8.09], "Al10": [0.81, 1.35, 6.95], "Al11": [2.2, 9.69, 9.17], "Al12": [6.32, 4.21, 2.94], "Al13": [1.89, 7.08, 7.37], "Al14": [0.9, 4.27, 7.18], "Al15": [6.48, 4.08, 9.86], "Al16": [10.73, 0.27, 9.33], "Al17": [2.63, 1.6, 0.32], "Al18": [9.0, 5.16, 4.29], "Al19": [6.86, 0.26, 3.56], "Al20": [4.09, 6.06, 8.89], "O21": [10.3, 10.08, 3.22], "O22": [1.22, 5.75, 6.29], "O23": [7.69, 0.36, 1.95], "O24": [5.91, 7.18, 5.48], "O25": [10.47, 1.78, 8.33], "O26": [1.42, 1.98, 3.73], "O27": [4.53, 3.98, 2.56], "O28": [4.63, 10.39, 7.67], "O29": [9.18, 8.86, 5.87], "O30": [0.25, 7.78, 7.9], "O31": [10.21, 2.39, 2.43], "O32": [8.55, 1.32, 4.14], "O33": [1.42, 8.1, 5.55], "O34": [4.32, 8.1, 2.23], "O35": [5.29, 10.44, 3.0], "O36": [7.63, 3.9, 8.44], "O37": [5.32, 7.36, 8.68], "O38": [1.88, 6.07, 2.02], "O39": [0.51, 9.73, 10.02], "O40": [10.82, 4.63, 1.04], "O41": [3.54, 6.63, 4.18], "O42": [6.42, 0.64, 5.35], "O43": [9.19, 2.91, 10.43], "O44": [3.74, 6.48, 6.97], "O45": [0.26, 7.19, 0.34], "O46": [8.87, 6.48, 2.0], "O47": [2.47, 8.55, 0.35], "O48": [7.41, 9.53, 4.18], "O49": [6.85, 8.86, 7.02], "O50": [2.08, 10.28, 2.38], "O51": [0.95, 1.31, 10.34], "O52": [6.52, 2.17, 9.91], "O53": [3.2, 10.86, 10.04], "O54": [3.78, 2.18, 9.52], "O55": [10.35, 4.6, 8.26], "O56": [3.42, 3.81, 6.41], "O57": [3.84, 1.22, 1.6], "O58": [3.95, 1.98, 4.45], "O59": [6.32, 2.14, 3.16], "O60": [8.75, 4.31, 5.85], "O61": [2.49, 1.23, 6.31], "O62": [0.74, 2.95, 6.05], "O63": [5.01, 1.94, 7.36], "O64": [8.09, 3.92, 3.42], "O65": [2.02, 3.2, 0.94], "O66": [2.32, 4.39, 4.16], "O67": [6.96, 5.92, 10.2], "O68": [0.12, 7.64, 2.97], "O69": [9.61, 9.98, 8.11], "O70": [7.2, 0.06, 8.56], "O71": [9.12, 0.4, 10.19], "O72": [4.91, 4.48, 8.81], "O73": [3.83, 6.16, 0.27], "O74": [8.26, 1.65, 6.8], "O75": [1.89, 3.52, 8.45], "O76": [9.44, 9.06, 1.13], "O77": [2.25, 6.23, 8.94], "O78": [1.17, 10.76, 7.96], "O79": [8.04, 6.51, 7.5], "O80": [5.61, 10.26, 0.19], "O81": [6.89, 3.91, 1.23], "O82": [6.0, 4.2, 4.88], "O83": [10.73, 0.31, 5.83], "O84": [6.07, 6.02, 2.65], "O85": [2.76, 8.61, 7.89], "O86": [4.41, 9.47, 5.24], "O87": [7.09, 8.33, 1.95], "O88": [8.47, 6.82, 4.56], "O89": [7.97, 8.31, 9.63], "Zr90": [5.14, 0.71, 9.17], "Zr91": [10.55, 0.92, 3.88], "Zr92": [4.37, 0.57, 5.95], "Zr93": [3.9, 10.02, 1.46], "Zr94": [7.96, 10.5, 6.7], "Zr95": [8.28, 1.89, 8.83], "Zr96": [4.37, 5.26, 5.45], "Zr97": [0.68, 9.19, 1.63], "Zr98": [0.15, 9.37, 6.51], "Zr99": [9.99, 8.29, 9.5], "Zr100": [1.05, 3.66, 2.59], "Zr101": [7.61, 10.09, 0.36], "Zr102": [0.35, 3.29, 9.92], "Zr103": [8.88, 8.44, 3.13], "Zr104": [4.71, 8.46, 6.99], "Zr105": [7.42, 2.65, 5.23], "Zr106": [8.27, 2.4, 1.75], "Zr107": [3.98, 5.94, 2.19], "Zr108": [5.53, 8.5, 3.76], "Zr109": [1.43, 6.46, 4.34], "P110": [10.67, 5.2, 3.64]}}, "gap_in_hse06_ev": 4.98, "gap_in_r2scan_ev": 3.8, "levels": [{"charges": "+1/0", "above_valence_edge_in_hse06_ev": 3.23, "below_conduction_edge_in_hse06_ev": 1.74, "above_valence_edge_in_r2scan_ev": 2.26}, {"charges": "0/−1", "above_valence_edge_in_hse06_ev": 2.53, "below_conduction_edge_in_hse06_ev": 2.45, "above_valence_edge_in_r2scan_ev": 1.79}, {"charges": "+1/−1", "above_valence_edge_in_hse06_ev": 2.88, "below_conduction_edge_in_hse06_ev": 2.1, "above_valence_edge_in_r2scan_ev": 2.03}], "vertical_levels": [{"from_charge": "0", "to_charge": "+1", "above_valence_edge_in_hse06_ev": 0.59, "below_conduction_edge_in_hse06_ev": 4.39}, {"from_charge": "0", "to_charge": "−1", "above_valence_edge_in_hse06_ev": 3.6, "below_conduction_edge_in_hse06_ev": 1.38}, {"from_charge": "−1", "to_charge": "0", "above_valence_edge_in_hse06_ev": 1.5, "below_conduction_edge_in_hse06_ev": 3.48}], "u_by_charge_in_hse06_ev": {"0": -0.7}, "states_in_hse06": [{"charge": "+1", "unpaired_electrons": 0, "carriers": "on or beside the defect", "lowest_of_the_charges_tried_at_fermi_levels": "below 2.88 eV", "formation_energy_in_r2scan_ev": 5.97, "correction_included_in_hse06_ev": 0.17, "bonds_of_the_added_P": "O at 1.70, Al at 2.26, Zr at 2.56, Zr at 2.60 Å", "new_bonds_between_anions": ["O62–P110 at 1.70 Å"], "other_minima": [{"uncorrected_energy_over_this_in_hse06_ev": 0.23, "unpaired_electrons": 0}], "unpaired_electrons_tried_in_either_method": [0, 2], "starts": {"HSE06": 2, "r²SCAN": 15}, "largest_force_ev_per_angstrom": 0.025, "relaxed_positions_of_atoms_that_moved_over_0.15_angstrom": {"Al1": [4.6, 1.98, 2.77], "Al2": [7.13, 6.42, 1.44], "Al5": [2.21, 6.83, 0.34], "Al7": [2.53, 2.8, 4.94], "Al8": [10.55, 6.16, 1.69], "Al9": [3.77, 3.19, 7.9], "Al10": [0.89, 1.21, 7.04], "Al12": [6.37, 4.01, 2.84], "Al13": [2.03, 7.1, 7.62], "Al14": [0.97, 4.56, 7.06], "Al18": [8.68, 5.1, 4.45], "Al20": [4.18, 6.04, 9.06], "O21": [10.25, 9.91, 3.24], "O22": [1.47, 6.06, 6.32], "O26": [1.31, 1.87, 3.83], "O27": [4.71, 3.64, 2.2], "O29": [9.12, 8.9, 6.01], "O31": [10.19, 2.09, 2.32], "O32": [8.52, 1.09, 4.27], "O33": [1.28, 8.47, 5.23], "O34": [4.17, 8.16, 2.34], "O37": [5.32, 7.44, 8.83], "O38": [1.94, 6.29, 2.09], "O41": [3.63, 6.41, 4.25], "O43": [9.32, 2.98, 10.29], "O44": [3.85, 6.52, 7.14], "O54": [3.76, 2.17, 9.34], "O55": [10.37, 4.71, 8.11], "O56": [3.45, 3.92, 6.22], "O58": [3.96, 1.81, 4.37], "O59": [6.37, 1.98, 3.14], "O60": [8.33, 4.26, 5.97], "O61": [2.42, 1.54, 6.32], "O62": [0.67, 3.68, 5.55], "O64": [8.06, 3.76, 3.48], "O65": [2.07, 3.29, 0.68], "O66": [2.61, 4.07, 3.56], "O68": [-0.04, 7.45, 2.95], "O69": [9.63, 10.04, 8.25], "O71": [9.07, 0.57, 10.29], "O73": [3.9, 6.06, 0.43], "O75": [1.86, 3.55, 8.2], "O77": [2.33, 6.2, 9.1], "O81": [7.1, 3.86, 1.18], "O82": [5.9, 4.07, 4.75], "O84": [5.97, 5.81, 2.65], "O87": [7.01, 8.17, 1.95], "Zr91": [10.47, 0.76, 3.88], "Zr96": [4.66, 5.41, 5.61], "Zr100": [1.07, 3.33, 2.41], "Zr102": [0.41, 3.37, 9.76], "Zr103": [8.77, 8.33, 3.06], "Zr105": [7.3, 2.54, 5.2], "Zr106": [8.36, 2.23, 1.51], "Zr107": [3.87, 5.46, 2.32], "Zr109": [1.56, 6.78, 4.29], "P110": [10.91, 4.71, 4.41]}}, {"charge": "0", "unpaired_electrons": 1, "carriers": "on or beside the defect", "formation_energy_in_r2scan_ev": 8.23, "bonds_of_the_added_P": "Al at 2.21, Zr at 2.49, Zr at 2.56, Al at 2.66 Å", "atoms_with_most_spin": [{"atom": "P110", "spin": 0.65}], "unpaired_electrons_tried_in_either_method": [1], "starts": {"HSE06": 1, "r²SCAN": 13}, "largest_force_ev_per_angstrom": 0.041, "relaxed_positions_of_atoms_that_moved_over_0.15_angstrom": {"Al1": [4.53, 2.02, 2.81], "Al5": [2.17, 6.85, 0.32], "Al12": [6.29, 4.01, 2.85], "Al13": [1.96, 7.06, 7.58], "Al14": [0.98, 4.38, 7.07], "Al18": [8.5, 5.17, 4.42], "Al20": [4.15, 6.05, 9.04], "O22": [1.46, 5.91, 6.3], "O27": [4.6, 3.72, 2.3], "O29": [9.13, 8.91, 6.01], "O31": [10.19, 2.22, 2.35], "O32": [8.5, 1.19, 4.21], "O33": [1.3, 8.4, 5.33], "O38": [1.94, 6.32, 2.09], "O41": [3.65, 6.53, 4.25], "O43": [9.28, 3.01, 10.35], "O44": [3.81, 6.5, 7.15], "O55": [10.38, 4.66, 8.1], "O60": [8.31, 4.3, 5.95], "O64": [7.99, 3.78, 3.46], "O65": [2.08, 3.24, 0.8], "O66": [2.51, 4.23, 3.8], "O69": [9.62, 10.03, 8.25], "O71": [9.1, 0.58, 10.28], "O73": [3.88, 6.08, 0.42], "O77": [2.3, 6.23, 9.1], "O82": [5.89, 4.12, 4.78], "O84": [6.0, 5.84, 2.65], "O87": [7.02, 8.2, 1.97], "O88": [8.24, 6.89, 4.55], "Zr96": [4.54, 5.36, 5.6], "Zr100": [1.09, 3.44, 2.5], "Zr105": [7.29, 2.55, 5.21], "Zr106": [8.34, 2.28, 1.56], "Zr107": [3.89, 5.61, 2.32], "Zr109": [1.54, 6.76, 4.31], "P110": [10.68, 4.98, 4.15]}}, {"charge": "−1", "unpaired_electrons": 0, "lowest_of_the_charges_tried_at_fermi_levels": "above 2.88 eV", "formation_energy_in_r2scan_ev": 10.02, "correction_included_in_hse06_ev": 0.03, "bonds_of_the_added_P": "Al at 2.17, Zr at 2.44, Zr at 2.46, Al at 2.50 Å", "unpaired_electrons_tried_in_either_method": [0], "starts": {"HSE06": 1, "r²SCAN": 8}, "largest_force_ev_per_angstrom": 0.037, "relaxed_positions_of_atoms_that_moved_over_0.15_angstrom": {"Al12": [6.26, 4.08, 2.84], "Al13": [1.94, 7.06, 7.54], "Al18": [8.54, 5.22, 4.38], "O22": [1.47, 5.84, 6.33], "O27": [4.56, 3.81, 2.3], "O33": [1.32, 8.3, 5.44], "O38": [1.94, 6.22, 2.08], "O44": [3.82, 6.46, 7.1], "O55": [10.34, 4.63, 8.1], "O60": [8.28, 4.35, 5.92], "O64": [7.96, 3.84, 3.44], "O66": [2.67, 4.39, 4.02], "O82": [5.83, 4.16, 4.76], "O88": [8.22, 6.94, 4.51], "Zr100": [1.18, 3.58, 2.55], "Zr107": [3.95, 5.78, 2.29], "Zr109": [1.51, 6.68, 4.32], "P110": [10.67, 4.94, 4.1]}}]}